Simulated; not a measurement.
{"formula": "Co3C", "space_group": "Pnma", "property": "relaxed structure and formation energy", "method": {"name": "r²SCAN", "program": "dft", "known_error": "On magnetic metals in our tests, it missed measured formation enthalpies by 0.08 eV per atom and volumes by 2% on average. Its competing phases and elements may have used one too. Put on one zero, their energies agreed within 0.13 meV per atom in nine of ten, but about one magnetic run in fifty ended in another state."}, "notes": ["A learned potential took the relaxation's first steps, and DFT finished it. No distortion of lower symmetry was looked for, except any that an order of spins or orbitals brings, so the crystal may be unstable against one.", "The hull is built from a list of measured and predicted phases of these elements, in the same method. Most of those were relaxed by a learned potential and then loosely by DFT, which in a few left the potential's cell as it was.", "In our tests the cohesive energies of 22 transition metals missed by 0.4 eV per atom on average, and a compound carries its elements' errors in proportion.", "The states at the Fermi level are averaged over about 0.1 eV.", "A label such as Co1 counts that element's sites, in the structure's order.", "r²SCAN puts the magnetic metals Cr, Fe and Co too low in energy beside many of their compounds, so one that has been made can seem unstable, most of all where that element is among its competing phases. In our tests, the formation energies of CoSb, Co₂P, Zr₂Co, HfCo₂, FeGe, FeSi and Cr₃Si lay about 0.1 to 0.2 eV per atom above measured ones, but those of Pt's alloys with Cr or Fe (CrPt₃, FePt, FePt₃ and Fe₃Pt) lay about as far below.", "r²SCAN can give a metal moments that are too large, or that the real one lacks, and can choose the wrong order."], "caution": "Some of these results are doubtful; see the notes after them.", "values": {"formation_energy_eV_per_atom": 0.234, "energy_above_hull_meV_per_atom": 234, "cohesive_energy_eV_per_atom": 5.21, "band_gap_eV": 0.0, "states_at_fermi_level_per_eV_per_atom": 0.82, "unenhanced_sommerfeld_coefficient_mJ_per_K2_per_mol_of_atoms": 1.94, "density_g_per_cm3": 8.69, "volume_Å3_per_atom": 9.02, "magnetic_order": "ferromagnetic", "kind_of_order_is_decided_in_this_method": true, "net_moment_μB_per_formula_unit": 3.93, "dimensions_of_bonding": 3, "is_polar": false, "nearest_neighbours_Å": {"Co–C": 1.92}, "neighbours": {"Co1": "2 C at 1.92 and 1.93 Å (143° apart) and 12 Co at 2.50 to 2.64 Å", "Co2": "3 C (2 at 1.97 and 1 at 2.36 Å, the nearest two 99° apart) and 11 Co at 2.40 to 2.64 Å", "C": "8 Co (6 at 1.92 to 1.97 and 2 at 2.36 Å)"}, "lowest_mixture_of_other_formulas": [{"formula": "Co", "share_of_atoms": 0.75}, {"formula": "C", "share_of_atoms": 0.25}], "energy_above_that_mixture_meV_per_atom": 234}, "measured": ["Measured: density 8.07 g/cm³ (X-ray density).", "Measured: density 8.098 g/cm³ (X-ray).", "Measured: formation enthalpy 16.511 kJ/mol (298 K).", "Measured: formation enthalpy 3.95 kcal/mol (298 K)."], "structure": {"cell": {"a": 4.898, "b": 6.645, "c": 4.432}, "sites": [["Co", "4c", 0.0361, 0.25, 0.1594], ["Co", "8d", 0.1822, 0.0695, 0.6657], ["C", "4c", 0.3795, 0.25, 0.9444]], "relaxed_in": "r²SCAN", "before_relaxation": {"source": "a calculated one from the Materials Project", "space_group": "Pnma", "cell": {"a": 4.939, "b": 6.697, "c": 4.434}, "sites": [["Co", "4c", 0.0379, 0.25, 0.1566], ["Co", "8d", 0.1802, 0.0698, 0.6704], ["C", "4c", 0.3805, 0.25, 0.9465]]}}, "notes_on_the_results": {"notes": ["Through its 2 C, Co1 shares corners with 14 Co (Co–C–Co 71 to 141°). Through its 3 C, Co2 shares edges with 2 Co, and corners with 17 Co (Co–C–Co 70 to 141°).", "The formation energy is relative to ferromagnetic fcc Co (lower in r²SCAN than its usual form) and graphite.", "Learned potentials relaxed some other structures of this formula and put them higher, and DFT didn't calculate them, so one may still be lower. The nearest is in space group R-3c, and is estimated to lie about 35 meV per atom higher.", "The relaxed crystal is itself among the listed phases, one from the Materials Project, and the Materials Project or the COD lists a sample in its space group."]}, "run_times": {"relaxation_and_ground_state": ["r²SCAN single point, 11 runs (16 atoms): from 10 s (320 k-points, light settings) to 2.2 min (320 k-points, spin-polarised, light settings) on 4 vCPUs, summing to 10 min.", "r²SCAN single point, 2 runs (32 atoms, spin-polarised): 17 s (32 k-points) and 2.1 min (324 k-points) on 16 vCPUs.", "r²SCAN relaxation, 2 runs (16 atoms, 240 k-points, spin-polarised): 1.8 min (6 steps) and 2.2 min (7 steps) on 4 vCPUs.", "r²SCAN relaxation, 3 runs (32 atoms, 120 k-points, spin-polarised): from 79 s (9 steps) to 1.7 min (6 steps) on 16 vCPUs (AMD EPYC), summing to 4.5 min.", "r²SCAN single point, with its SCF unconverged, 3 runs (spin-polarised, light settings): from 7.3 min (16 atoms, 320 k-points) to 15 min (32 atoms, 168 k-points) on 4 vCPUs (Intel Xeon 6975P-C), summing to 32 min.", "r²SCAN single point, 2 runs (spin-polarised, light settings): 97 s (16 atoms, 320 k-points) and 6.3 min (32 atoms, 168 k-points) on 32 vCPUs (AMD EPYC).", "r²SCAN single point (16 atoms, 320 k-points, spin-polarised, light settings): 69 s on one H100 GPU.", "r²SCAN single point with band energies (16 atoms, 640 k-points, bands at 270 k-points, spin-polarised): 28 s on 16 vCPUs (AMD EPYC).", "Together these used 9.3 vCPU-hours and 69 s of an H100."]}}